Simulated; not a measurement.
{"formula": "Sr3Ta6Si4O26", "space_group": "P-62m", "property": "point defect", "of": {"defect": "Ta vacancy"}, "method": {"name": "DD-RSH-CAM supercell at one k-point, with the atoms held where r²SCAN left them after a search in PBEsol, and corrected for its size", "program": "VASP 6.6.1, with our DFT code for the band gap and the permittivities, and pydefect 0.10.1 for the correction"}, "notes": ["Charges from +3 to −5 were calculated, in a supercell of 117 atoms whose images lie 11.7 Å apart. There, at one mean-value k-point, away from Γ, VASP relaxed 81 defect structures with PBEsol, and then, with r²SCAN, the best at each charge that the defect held. A relaxation stops, often at its first step in the second functional, once it is predicted to gain under 4 meV more in the first or 8 meV in the second, and that gain is counted. One that runs out of steps may have up to 50 meV left. The size correction (after Kumagai and Oba) uses a static permittivity of 30 to 71 by axis.", "Each charge's spin was chosen at a k-point that splits degenerate levels, and in PBEsol unless another came close there, so a higher one may be the true one. Only the nearest neighbours are listed, so longer bonds may be left out.", "The remaining notes are on the crystal's structure and ground state.", "In a wide-gap oxide of Ti, V, Nb, Ta, Mo or W, the gap in r²SCAN is typically 0 to 15% below the measured edge of absorption, by our tests."], "caution": "Some of these results are doubtful; see the notes after them.", "values": {"host_band_gap_eV": 6.36, "stable_charges": null, "transition_levels": [{"charges": "+3/+2", "above_valence_band_eV": 1.96, "below_conduction_band_eV": 4.41}, {"charges": "+2/0", "above_valence_band_eV": null, "below_conduction_band_eV": null}, {"charges": "0/-1", "above_valence_band_eV": 3.3, "below_conduction_band_eV": 3.06}, {"charges": "-1/-5", "above_valence_band_eV": 3.49, "below_conduction_band_eV": 2.88}]}, "structure": {"cell": {"a": 8.932, "c": 7.633}, "sites": [["Sr", "3f", 0.3993, 0, 0], ["Ta", "6i", 0.7616, 0, 0.255], ["Si", "4h", "1/3", "2/3", 0.2891], ["O", "2d", "1/3", "2/3", 0.5], ["O", "3f", 0.7848, 0, 0], ["O", "3g", 0.713, 0, 0.5], ["O", "6i", 0.187, 0, 0.2713], ["O", "12l", 0.1774, 0.6868, 0.2061]], "relaxed_in": "r²SCAN", "starting_structure": "a measured one from the Crystallography Open Database"}, "ground_state": {"method": "r²SCAN", "program": "our DFT code", "energy_above_hull_meV_per_atom": 5, "magnetic_order": "none"}, "notes_on_the_results": {"notes": ["VASP then ran DD-RSH-CAM on nine of the defect's structures and on the perfect cell, with the atoms held. Those are the states that were stable in r²SCAN or might become so, and the hybrid hasn't tested any other charge. The valence-band top is the perfect cell's highest level, moved by r²SCAN's step from its k-point to the true top, and the gap of 6.4 eV is DD-RSH-CAM's by our DFT code. These values leave out spin–orbit coupling, which narrows the ground state's gap by 0.04 eV. DD-RSH-CAM's share of exact exchange falls from 100% at short range to 26% at long range, which is the inverse of the crystal's electronic permittivity, and is half way between at 0.4 Å. Where a band edge is made of d levels whose shell isn't full, DD-RSH-CAM's gap can be far too wide: by 1 to 3 eV in the monoxides from MnO to NiO (Liu et al., 2020, J. Phys.: Condens. Matter 32, 015502). In our tests it is 0.7 eV too wide in TiO₂, whose shell is empty, and in LiCoO₂, whose cobalt has no moment, it is 6.5 eV where HSE06 gives 4.2.", "A hybrid can put a charge's structures and spins in another order than r²SCAN does, and tends to favour bonds between anions. So any other one that r²SCAN had relaxed was to be repeated too, if by r²SCAN's differences of energy it would come within 0.2 eV of being stable in DD-RSH-CAM, or within 0.8 eV where it has more such bonds than r²SCAN's choice. That added five runs, at a charge of +3, +1, 0 and −1. For the charge of +3, a state with one more such bond and no unpaired electron lies 0.27 eV below the first one that DD-RSH-CAM ran, and takes its place. r²SCAN had put it 0.21 eV above its own choice. For the charge of 0, another structure lies 0.04 eV below the first one that DD-RSH-CAM ran, and takes its place. r²SCAN had put it 0.07 eV above its own choice.", "The level (+3/+2) lies 1.96 eV above the valence-band top and 4.41 eV below the conduction-band bottom. (0/−1) lies 3.30 eV above the valence-band top and 3.06 eV below the conduction-band bottom. (−1/−5) lies 3.49 eV above the valence-band top and 2.88 eV below the conduction-band bottom. It takes more than one electron at once, but a charge between may be stable, so a negative U isn't shown.", "At a charge of −5, its 6 nearest O (at first 1.92 to 2.04 Å away) move by up to 0.6 Å outwards and 0.1 Å inwards. At a charge of −1, with two unpaired electrons and 96% of the atoms' spin on two O, one O atom nearby moves 1.0 Å towards the site, and then has 1 O at 1.23 Å, while 3 other O atoms move 0.6 to 0.7 Å. At a charge of 0, with one unpaired electron and 93% of the atoms' spin on two O, one O atom nearby moves 2.5 Å, into the empty site, and then has 1 O at 1.41 Å, while one other O atom moves 1.3 Å, and 3 atoms have between them formed 2 O–O bonds of 1.32 to 1.41 Å. At a charge of +2, with one unpaired electron and 94% of the atoms' spin on two O, one O atom nearby moves 2.5 Å, into the empty site, and then has 1 O at 1.41 Å, while one other O atom moves 1.4 Å, and 5 atoms have between them formed 3 O–O bonds of 1.31 to 1.48 Å. At a charge of +3, one O atom nearby moves 2.2 Å, into the empty site, and then has 2 O at 1.40 to 1.49 Å, while 2 other O atoms move 1.3 to 1.4 Å, and 6 atoms have between them formed 4 O–O bonds of 1.40 to 1.49 Å.", "At a charge of −1, DD-RSH-CAM leaves a force of 4.1 eV/Å, net of any in the perfect cell, on an atom, so that state might gain up to some tenths of an eV by relaxing.", "At a charge of −1 at least one starting structure didn't settle, or rearranged the whole cell, and is left out. At a charge of −3 or above, the vacancy's holes can bond the anions around it in many ways. So further starting structures brought those anions together, or moved one towards the empty site. The most promising new structures, if any, were also relaxed in r²SCAN, and count where it finds them clearly lower. A still lower one isn't ruled out. At a charge of −5 the correction for the cell's size is 2.0 eV. It takes the charge as a point, and hasn't been tested here at so high a charge, so what rests on that state is less sure than usual.", "The study in r²SCAN has these doubts, which the hybrid hasn't tested. With the Fermi level at the valence-band top, Si on Ta's site and a distant vacancy of Si together may cost less, so there this vacancy may turn into such a pair.", "In the study in r²SCAN, the last hole at a charge of +3 is bound hardly more deeply, if at all, than one that traps itself in the perfect crystal, which gains 1.05 eV with its self-interaction avoided. So it may belong or pass to the host, and that charge may not be stable.", "Separate calculations, on this crystal or similar ones, suggest that, at a charge of +1 or −4, the vacancy may have a lower structure than this search found, in which an atom of another element has left its own site for the empty one. So the values that this is estimated to change most aren't given, and others may be off by some tenths of an eV. The other values and notes are for the structures that were found, which may persist behind a barrier that wasn't calculated."], "on_the_method": {"known_error": "This sort of defect wasn't checked systematically, but donors' levels deeper than 0.1 eV were 0.4 eV from measured ones on average, and anion vacancies' 0.2 eV."}}, "run_times": {"this_property": ["Our DFT code, r²SCAN DFPT permittivity and Born charges with their ground state (39 atoms, 3×3×3 k-mesh, further k-points of its own for the field's response): 52 s on 16 vCPUs (AMD EPYC).", "Our DFT code, RPA@r²SCAN dielectric matrix at one q-point with its ground state (39 atoms, 1 k-point, 2,200 empty bands, 100 eV screening cutoff): 75 s on 16 vCPUs (AMD EPYC).", "Our DFT code, DD-RSH-CAM single point (39 atoms, 3×3×3 k-mesh): 2.9 min on 16 vCPUs (AMD EPYC).", "Our DFT code, HSE06 single point (39 atoms, 3×3×3 k-mesh): 2.5 min on 16 vCPUs (AMD EPYC).", "Our DFT code, r²SCAN single point with band energies (39 atoms, 4×4×4 k-mesh, bands at 4 k-points): 16 s on 16 vCPUs (AMD EPYC).", "Our DFT code, r²SCAN DFPT Γ-point phonons, permittivity and Born charges with their ground state (39 atoms, 3×3×3 k-mesh, further k-points of its own for the field's response): 2.7 min on 16 vCPUs (AMD EPYC).", "pydefect, finite-size charge corrections, 105 runs: 2 to 5 s each on 4 vCPUs (AMD EPYC), summing to 5.5 min.", "Its runs, timed or not, include those on the perfect crystal, and the semilocal search for the defect's structures."]}}